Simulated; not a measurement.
{"formula": "Li2MgPuSe4", "space_group": "P2/m", "property": "magnetic ground state among collinear orders", "method": {"name": "r²SCAN", "program": "dft", "known_error": "On compounds of Ce, Yb and the actinides in our tests, it told rightly whether a magnet has a net moment or is an antiferromagnet in 29 of 41, and gave moments to 30 of 43 that have no magnetic order."}, "notes": ["The moments are spins alone, and a site's is that within a sphere whose radius is about 0.4 of its atom's shortest bond.", "A label such as Se1 counts that element's sites, in the structure's order.", "The values with spin–orbit coupling rest on a further run, with no atom moved and the spins started along c. All the others leave it out. A small change in an actinide's spin doesn't show that the coupling matters little.", "A partly filled 5f shell has several states in r²SCAN, and a calculation can end in one that is up to 0.1 eV per atom above the lowest, with another gap and another ranking of the magnetic orders.", "The moments on plutonium are the spins alone, without the orbital moment, which opposes the spin and is usually as large or larger. The real moments on plutonium, and their order, may be quite different, or they may vanish. With five 5f electrons plutonium's real moment is about 1 μB at most, and with six it is zero, so a larger spin here doesn't mean a larger real moment.", "r²SCAN puts the filled 5f levels of plutonium too high and the empty ones too low, so the real gap may be much wider than r²SCAN's."], "caution": "Some of these results are doubtful; see the notes after them.", "structure": {"cell": {"a": 6.788, "b": 4.038, "c": 6.818, "beta": 109.07}, "sites": [["Li", "1a", 0, 0, 0], ["Li", "1e", 0.5, 0.5, 0], ["Mg", "1f", 0, 0.5, 0.5], ["Pu", "1g", 0.5, 0, 0.5], ["Se", "2m", 0.2419, 0, 0.7426], ["Se", "2n", 0.2472, 0.5, 0.2488]], "relaxed_in": "r²SCAN", "starting_structure": "a calculated one from the Alexandria database"}, "values": {"magnetic_order": "antiferromagnetic", "kind_of_order_is_decided_in_this_method": true, "net_moment_μB_per_formula_unit": 0.0, "site_moments_μB": {"Pu": [4.21, -4.21], "Se1": [0.08, -0.08]}, "with_spin_orbit": {"sizes_of_spin_moments_μB": {"Pu": 3.94}}, "without_it_on_the_same_k_points": {"sizes_of_spin_moments_μB": {"Pu": 4.21}}, "list_of_orders": [{"order": "the ground state's order (spins opposed in all of the Pu–Pu pairs at 4.04 Å, none at 6.79 Å and none at 6.82 Å)", "energy_meV_per_magnetic_atom": -10.1}, {"order": "spins opposed in all of the Pu–Pu pairs at 4.04 Å, none at 6.79 Å and half at 6.82 Å", "energy_meV_per_magnetic_atom": -9.9}, {"order": "spins opposed in all of the Pu–Pu pairs at 4.04 Å, none at 6.79 Å and all at 6.82 Å", "energy_meV_per_magnetic_atom": -9.8}, {"order": "spins opposed in all of the Pu–Pu pairs at 4.04 Å, half at 6.79 Å and none at 6.82 Å", "energy_meV_per_magnetic_atom": -9.2}, {"order": "parallel spins", "energy_meV_per_magnetic_atom": 0}]}, "ground_state": {"method": "r²SCAN", "program": "dft", "energy_above_hull_meV_per_atom": 24}, "notes_on_the_results": {"notes": ["By their coarse meshes of k-points, the list's energies can be several meV off.", "Spins are opposed in all of the Pu–Pu pairs at 4.04 Å. The spins form alternating (010) layers, 4.0 Å apart.", "This is the lowest state found from 11 collinear starts. The list's distances and energies, per Pu, are from rougher runs with fewer k-points, on the structure relaxed from parallel spins. With the full k-points, and relaxed only where that promised a gain, this state lies 9.8 meV per Pu below parallel spins. Relaxing this order promised next to no gain, so its structure is the one to which the parallel start relaxed. The list leaves out further states, from −8.3 up."]}}